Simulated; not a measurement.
{"material": "amorphous SiO₂/largely crystalline HfO₂ with an oxide layer of 50% V and 50% Y", "family": "dipole layers between amorphous silica and largely crystalline hafnia", "design": {"dopant": "V", "codopant": "Y", "share": 50}, "added_cations_1e14_per_cm2": {"V": 3.63, "Y": 3.63}, "method": "Learned potentials made this structure. NEP89 quenched the two films, and PET-MAD relaxed them, and then, with every mass set to 25 u, melted the middle of the stack at 5000 K, held it at 3200 K for 4.5 ps, cooled it to 1400 K in 9 ps and then to 100 K, and relaxed it. r²SCAN at 500 eV (PAW, Γ point, dipole correction) then relaxed it for up to 12 steps, towards 0.12 eV/Å. Atoms tagged 0 stayed where the potentials put them, and those tagged 2 moved as one body. The undoped stacks' and crystalline oxides' values were calculated beforehand in the DFT code, with the same PAW files. A threshold shift is the vacuum step of a blank, which is the same stack with a layer of HfO₂, less this stack's.", "check_against_measurements": "This method missed its check: for six elements, differences between mean shifts were 0.32 V off, where 0.25 was allowed and predicting no change gives 0.44. That supports a large change's direction, and not its size. The other quantities are unchecked. No measured shift was compared for V. Measured with Y alone, in other stacks: −0.14 V for 0.1 nm of its oxide, and −0.22 V for 0.7 nm (Zheng et al., IEEE Transactions on Electron Devices, 2022).", "limits": "There is no silicon channel, gate metal or fixed charge, and the layer was put at the interface by hand. The potentials have no explicit long-range electrostatics. PET-MAD's energies favour large dipoles more than r²SCAN's do, so it probably exaggerates differences between layers. The slab's free faces can set its gap. The melt's height is fixed by an assumed volume for each oxide, which the added thickness mostly repeats.", "note": "This is one small glass. Its step scatters from glass to glass by 0.6 to 1.2 V, depending on the layer, so only the mean of many is a prediction. A state's shares are as the DFT code divides it among the atoms, and another division would give other shares.", "zero_of_the_shifts": "The blank only adds HfO₂ to HfO₂, which should shift nothing, yet its vacuum step lies 0.26 ± 0.05 V from that of the stack with no layer, for an unknown cause. So the zero of these shifts is unsure by about that much, and those from the blank were mostly more negative than the measured ones. This layer's mean shift is negative from the blank and positive from the stack with no layer, so the calculation doesn't show which way it moves a threshold.", "threshold_shift_of_all_cells_V": {"mean": -0.261, "standard_error": 0.068, "cells": 127, "mean_from_the_stack_with_no_layer": 0.007}, "r2SCAN": {"vacuum_step_hafnia_less_silica_eV": -1.024, "slab_gap_eV": 1.961, "highest_filled_state_shares": {"O": 0.96, "Si": 0.0, "Hf": 0.03, "Y": 0.01, "V": 0.01}, "lowest_empty_state_shares": {"O": 0.24, "Si": 0.0, "Hf": 0.03, "Y": 0.0, "V": 0.73}, "threshold_shift_V": -0.365, "largest_force_left_eV_per_angstrom": 0.061, "dopants": {"V": {"effective_coordination_number": 3.82, "oxygen_bond_angstrom": 1.743, "share_of_its_oxygens_on_Si": 0.12, "share_of_its_oxygens_on_Hf": 0.65}, "Y": {"effective_coordination_number": 4.72, "oxygen_bond_angstrom": 2.238, "share_of_its_oxygens_on_Si": 0.45, "share_of_its_oxygens_on_Hf": 0.35}}, "Si_O_Si_bridges": 43, "oxygens_on_one_Si": 10, "O_O_bonds": 0}, "structure_from_the_learned_potentials": {"cell_angstrom": [10.5, 10.5, 29.0], "elements": "O O O Si O O Si Si O O O O O O Si O O Si Si O O O Si O O Si Si Si Si O O O Si Si O O O O O O O O O Si O Si O O O O O O Si Si Si O Si O Si O Si O O Si O Si Si O O O O O O O Hf O O O Hf O O O Hf O O O O Hf Hf Hf O Hf Hf Hf O Hf Hf O Hf O Hf Hf O O O Hf Hf O O O O O Hf O O O Hf O O O Hf Hf O Hf O Hf Hf O O O O O O O O O Hf O O O O O O O O Y Y O O O O O V O O O O V O V O O Y O V O Y O", "tags": "001010111011001110000110000011110101011110001100110011000111111100001100212122211211121222112121112111212212211112122212222121111112221122221212111111111111111111111111", "positions_angstrom": [[1.993, 1.491, 8.597], [4.124, 2.274, 7.2], [0.219, 10.438, 14.021], [9.264, 4.665, 5.676], [6.758, 9.274, 12.124], [5.684, 2.677, 5.169], [6.134, 10.328, 8.51], [4.121, 3.07, 12.398], [8.748, 9.562, 10.324], [8.797, 4.752, 7.231], [7.881, 0.609, 13.825], [1.998, 5.724, 11.756], [2.145, 7.383, 7.661], [10.11, 0.345, 8.353], [8.256, 5.879, 11.794], [0.65, 0.035, 10.887], [3.894, 3.293, 9.358], [0.971, 0.713, 7.59], [4.201, 2.12, 5.595], [4.209, 0.537, 5.233], [8.827, 8.846, 5.686], [4.122, 4.703, 12.791], [9.782, 0.27, 10.004], [0.707, 1.694, 6.307], [6.186, 9.282, 5.665], [2.077, 8.446, 6.428], [9.853, 7.606, 5.996], [4.667, 9.713, 6.053], [2.962, 5.897, 13.057], [3.794, 7.253, 13.083], [8.177, 4.262, 11.339], [6.503, 3.991, 9.126], [0.854, 7.152, 8.625], [9.281, 3.237, 10.714], [7.365, 2.613, 7.3], [7.394, 5.9, 13.127], [4.688, 10.034, 7.642], [2.822, 2.38, 11.878], [2.978, 9.39, 11.316], [0.959, 8.264, 9.805], [7.641, 0.9, 16.598], [10.065, 7.369, 7.622], [2.804, 2.816, 5.022], [7.881, 3.848, 8.218], [5.918, 1.306, 9.235], [5.446, 2.841, 9.712], [1.689, 9.894, 7.032], [1.978, 3.761, 7.299], [0.736, 5.75, 9.441], [7.672, 7.106, 10.8], [3.549, 8.567, 5.752], [7.71, 10.076, 7.689], [10.474, 8.874, 13.847], [0.622, 5.377, 11.035], [2.926, 2.761, 8.168], [8.186, 3.61, 5.003], [1.425, 3.113, 5.913], [6.259, 9.147, 9.631], [7.537, 9.552, 13.594], [8.85, 8.627, 13.581], [7.414, 8.71, 10.696], [9.231, 1.602, 10.822], [5.407, 2.903, 11.354], [1.434, 9.07, 11.138], [9.304, 6.249, 5.26], [7.235, 2.443, 5.678], [7.643, 9.903, 6.078], [7.726, 0.898, 5.387], [9.108, 3.396, 9.135], [0.791, 8.415, 12.482], [0.268, 4.088, 5.343], [0.856, 7.983, 5.444], [8.307, 4.888, 23.944], [4.73, 1.19, 20.324], [1.762, 3.136, 23.568], [8.173, 3.417, 18.09], [8.304, 1.389, 23.94], [0.291, 10.137, 22.183], [9.677, 8.386, 22.47], [2.74, 2.574, 19.303], [2.12, 8.501, 20.084], [0.289, 3.138, 22.181], [3.647, 8.718, 18.725], [0.381, 7.888, 15.084], [4.894, 4.923, 20.383], [3.014, 10.143, 21.985], [0.322, 6.853, 18.196], [1.763, 10.136, 23.571], [1.763, 6.635, 23.564], [7.014, 6.636, 23.572], [3.065, 0.27, 13.988], [0.98, 3.193, 20.163], [4.429, 8.388, 22.467], [0.811, 10.084, 19.881], [3.057, 8.388, 23.937], [9.01, 8.208, 18.478], [9.444, 4.838, 18.206], [2.525, 4.676, 17.053], [7.01, 3.136, 23.569], [7.403, 8.586, 19.655], [8.892, 1.573, 17.971], [6.435, 9.86, 16.546], [0.614, 1.387, 23.997], [9.652, 2.593, 13.473], [3.057, 4.886, 23.935], [9.677, 1.386, 22.469], [6.392, 10.237, 20.121], [5.866, 8.39, 23.997], [5.539, 3.135, 22.179], [2.577, 10.489, 18.761], [4.93, 0.69, 15.724], [7.685, 0.95, 19.437], [3.712, 4.498, 18.833], [3.016, 6.638, 21.981], [4.882, 8.494, 20.291], [5.542, 6.638, 22.182], [4.424, 1.386, 22.469], [0.616, 4.889, 23.994], [9.916, 2.045, 16.05], [8.265, 10.137, 21.986], [7.012, 10.137, 23.569], [9.675, 4.887, 22.47], [8.307, 8.386, 23.942], [1.3, 6.438, 16.056], [0.616, 8.384, 23.995], [1.315, 6.703, 20.005], [1.286, 3.14, 16.355], [2.817, 1.737, 16.686], [10.111, 4.827, 20.21], [0.059, 1.383, 20.438], [1.962, 2.669, 14.568], [8.264, 6.637, 21.986], [0.292, 6.636, 22.175], [5.865, 4.886, 23.994], [5.111, 6.163, 15.318], [2.109, 4.863, 20.086], [4.428, 4.886, 22.465], [5.863, 1.386, 23.995], [3.01, 3.132, 21.982], [3.056, 1.388, 23.945], [3.268, 6.665, 18.88], [8.261, 3.14, 21.985], [10.144, 8.344, 20.341], [5.543, 10.138, 22.176], [0.277, 3.757, 11.133], [1.09, 1.559, 12.878], [4.359, 9.206, 12.916], [0.256, 2.982, 18.298], [6.281, 9.191, 14.578], [5.277, 5.447, 17.828], [2.971, 7.565, 16.589], [5.206, 10.324, 18.302], [3.623, 1.475, 15.057], [8.007, 8.723, 16.895], [2.118, 5.69, 14.414], [9.868, 6.131, 11.748], [10.466, 4.884, 16.393], [8.709, 1.987, 14.691], [5.36, 8.025, 17.419], [3.993, 1.456, 18.744], [10.037, 10.124, 18.371], [7.57, 3.19, 14.922], [6.103, 4.602, 14.145], [8.143, 6.307, 18.596], [4.527, 6.645, 16.789], [4.676, 2.585, 13.896], [6.232, 6.578, 19.759], [4.864, 2.695, 18.094]]}, "structure_after_r2SCAN": {"cell_angstrom": [10.5, 10.5, 29.0], "elements": "O O O Si O O Si Si O O O O O O Si O O Si Si O O O Si O O Si Si Si Si O O O Si Si O O O O O O O O O Si O Si O O O O O O Si Si Si O Si O Si O Si O O Si O Si Si O O O O O O O Hf O O O Hf O O O Hf O O O O Hf Hf Hf O Hf Hf Hf O Hf Hf O Hf O Hf Hf O O O Hf Hf O O O O O Hf O O O Hf O O O Hf Hf O Hf O Hf Hf O O O O O O O O O Hf O O O O O O O O Y Y O O O O O V O O O O V O V O O Y O V O Y O", "tags": "001010111011001110000110000011110101011110001100110011000111111100001100212122211211121222112121112111212212211112122212222121111112221122221212111111111111111111111111", "positions_angstrom": [[1.993, 1.491, 8.597], [4.124, 2.274, 7.2], [0.342, 10.388, 14.02], [9.264, 4.665, 5.676], [6.86, 9.178, 12.021], [5.684, 2.677, 5.169], [6.144, 10.308, 8.495], [4.262, 3.005, 12.316], [8.8, 9.491, 10.247], [8.797, 4.752, 7.231], [8.03, 0.559, 13.603], [2.11, 5.626, 11.609], [2.145, 7.383, 7.661], [10.11, 0.345, 8.353], [8.362, 5.861, 11.732], [0.656, 0.007, 10.875], [3.917, 3.287, 9.346], [0.971, 0.713, 7.59], [4.201, 2.12, 5.595], [4.209, 0.537, 5.233], [8.827, 8.846, 5.686], [4.248, 4.635, 12.671], [9.789, 0.238, 9.987], [0.707, 1.694, 6.307], [6.186, 9.282, 5.665], [2.077, 8.446, 6.428], [9.853, 7.606, 5.996], [4.667, 9.713, 6.053], [3.107, 5.84, 12.879], [3.935, 7.198, 12.821], [8.248, 4.221, 11.38], [6.498, 4.019, 9.091], [0.854, 7.152, 8.625], [9.32, 3.182, 10.711], [7.365, 2.613, 7.3], [7.518, 5.963, 13.068], [4.688, 10.034, 7.642], [3.005, 2.259, 11.779], [3.028, 9.448, 11.228], [0.974, 8.249, 9.797], [8.015, 0.845, 16.307], [10.065, 7.369, 7.622], [2.804, 2.816, 5.022], [7.881, 3.848, 8.218], [5.941, 1.285, 9.206], [5.479, 2.83, 9.656], [1.689, 9.894, 7.032], [1.978, 3.761, 7.299], [0.762, 5.721, 9.37], [7.768, 7.028, 10.674], [3.549, 8.567, 5.752], [7.71, 10.076, 7.689], [10.599, 8.832, 13.802], [0.698, 5.304, 10.949], [2.926, 2.761, 8.168], [8.186, 3.61, 5.003], [1.425, 3.113, 5.913], [6.279, 9.088, 9.577], [7.686, 9.495, 13.446], [8.999, 8.573, 13.453], [7.477, 8.626, 10.586], [9.197, 1.554, 10.761], [5.548, 2.872, 11.287], [1.494, 9.068, 11.091], [9.304, 6.249, 5.26], [7.235, 2.443, 5.678], [7.643, 9.903, 6.078], [7.726, 0.898, 5.387], [9.095, 3.393, 9.142], [0.945, 8.385, 12.454], [0.268, 4.088, 5.343], [0.856, 7.983, 5.444], [8.617, 4.852, 23.693], [5.058, 1.162, 20.083], [2.073, 3.099, 23.317], [8.496, 3.337, 17.898], [8.615, 1.352, 23.688], [0.602, 10.1, 21.931], [9.988, 8.349, 22.218], [3.073, 2.538, 19.088], [2.427, 8.452, 19.843], [0.6, 3.101, 21.929], [3.942, 8.696, 18.488], [0.514, 7.849, 15.027], [5.2, 4.882, 20.14], [3.325, 10.107, 21.733], [0.636, 6.807, 17.978], [2.074, 10.1, 23.319], [2.074, 6.598, 23.312], [7.325, 6.6, 23.32], [3.268, 0.178, 13.933], [1.31, 3.158, 19.939], [4.74, 8.352, 22.215], [1.118, 10.042, 19.644], [3.368, 8.352, 23.685], [9.31, 8.162, 18.23], [9.728, 4.78, 18.0], [2.827, 4.682, 16.83], [7.321, 3.099, 23.317], [7.705, 8.543, 19.399], [9.248, 1.509, 17.725], [6.736, 9.832, 16.369], [0.925, 1.351, 23.745], [9.859, 2.465, 13.27], [3.368, 4.849, 23.683], [9.988, 1.35, 22.217], [6.699, 10.183, 19.895], [6.177, 8.354, 23.745], [5.85, 3.099, 21.927], [2.882, 10.466, 18.552], [5.218, 0.674, 15.587], [7.987, 0.848, 19.13], [4.036, 4.467, 18.59], [3.326, 6.602, 21.729], [5.186, 8.456, 20.053], [5.852, 6.602, 21.93], [4.735, 1.349, 22.217], [0.927, 4.853, 23.743], [10.202, 2.048, 15.828], [8.576, 10.1, 21.734], [7.323, 10.1, 23.317], [9.986, 4.85, 22.218], [8.618, 8.35, 23.691], [1.545, 6.437, 15.918], [0.927, 8.347, 23.744], [1.619, 6.661, 19.787], [1.551, 3.154, 16.146], [3.089, 1.727, 16.541], [10.43, 4.788, 19.987], [0.36, 1.346, 20.179], [2.237, 2.62, 14.4], [8.574, 6.6, 21.735], [0.602, 6.599, 21.923], [6.176, 4.85, 23.742], [5.255, 6.11, 15.097], [2.427, 4.833, 19.839], [4.739, 4.85, 22.213], [6.174, 1.349, 23.744], [3.321, 3.096, 21.73], [3.367, 1.352, 23.693], [3.601, 6.629, 18.61], [8.572, 3.104, 21.733], [10.448, 8.305, 20.098], [5.854, 10.101, 21.924], [0.346, 3.694, 11.025], [1.312, 1.424, 12.827], [4.49, 9.153, 12.747], [0.593, 2.945, 18.078], [6.463, 9.137, 14.463], [5.583, 5.418, 17.587], [3.22, 7.589, 16.38], [5.498, 10.282, 18.082], [3.875, 1.411, 14.95], [8.303, 8.685, 16.666], [2.283, 5.672, 14.246], [9.976, 6.082, 11.688], [10.736, 4.847, 16.195], [8.92, 1.886, 14.522], [5.637, 7.984, 17.178], [4.312, 1.429, 18.503], [10.367, 10.072, 18.121], [7.81, 3.126, 14.72], [6.312, 4.529, 13.986], [8.449, 6.264, 18.356], [4.751, 6.616, 16.588], [4.874, 2.536, 13.793], [6.532, 6.541, 19.498], [5.192, 2.662, 17.852]]}, "run_times": ["melt and quench of 2 cells with the learned potential PET-MAD, 64 runs (168 atoms): 2,280 to 5,525 s each on 4 vCPUs (AMD EPYC, Intel Xeon).", "r²SCAN relaxation, 128 runs (168 atoms): 89 to 735 s each on 16 vCPUs (AMD EPYC, Intel Xeon).", "HSE06 single point, 4 runs (168 atoms): 454 to 712 s each on 16 vCPUs (AMD EPYC)."]}